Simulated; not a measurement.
{"formula": "SrCa", "space_group": "P4/mmm", "property": "Bader charges", "method": {"name": "r²SCAN, with Bader's analysis of the density", "program": "our DFT code", "known_error": "In our tests on over 100 crystals, our DFT code's and VASP's mean charges of an element differed by 0.01 e in the median, and by about 0.3 e at most, in perchlorates, where our DFT code's match a calculation with all the electrons."}, "notes": ["A Bader charge is not an oxidation state: in a salt it's usually smaller, and in an alloy it also counts how the atoms share the space.", "Our own script averages the atoms' charges, and gives any maximum of the density on a bond between two like atoms of a non-metal or metalloid to those atoms.", "Electrons between the atoms, as in an electride, count as an atom's unless the density has a maximum there."], "values": {"mean_charges_e": {"Sr": 0.79, "Ca": -0.79}, "mean_basin_volumes_Å3": {"Sr": 35.4, "Ca": 63.9}}, "structure": {"cell": {"a": 4.13, "c": 5.817}, "sites": [["Sr", "1a", 0, 0, 0], ["Ca", "1d", 0.5, 0.5, 0.5]], "relaxed_in": "r²SCAN", "starting_structure": "a calculated one from the Alexandria database"}, "ground_state": {"method": "r²SCAN", "program": "our DFT code", "energy_above_hull_meV_per_atom": 29, "magnetic_order": "none"}, "run_times": {"this_property": ["Our DFT code, r²SCAN single point with Bader charges (2 atoms, 2,048 k-points): 8 s on 4 vCPUs (AMD EPYC)."]}}